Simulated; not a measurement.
{"formula": "Sr6ZrO8", "space_group": "Fm-3m", "property": "pair of antisites", "of": {"defect": "Sr and Zr on each other's sites", "charge": 0}, "method": {"name": "r²SCAN supercell, relaxed in a fixed cell", "program": "dft", "known_error": "It wasn't checked against measurement; in our tests larger cells changed it by up to 0.52 eV, and may change it by more where the two atoms aren't neighbours or leave their sites."}, "notes": ["Two nearby atoms of unlike elements, from among Sr and Zr, were exchanged in a supercell of 60 atoms that repeats every 10.1 Å, and all atoms were relaxed in the fixed cell.", "Only the neutral defect was calculated, though in a crystal with a gap a charged one may cost less.", "The remaining notes are on the crystal's structure and ground state.", "The gap in r²SCAN is typically 20 to 30% too narrow, by our tests."], "structure": {"cell": {"a": 10.145}, "sites": [["Sr", "24d", 0, 0.25, 0.25], ["Zr", "4a", 0, 0, 0], ["O", "8c", 0.25, 0.25, 0.25], ["O", "24e", 0.211, 0, 0]], "relaxed_in": "r²SCAN", "starting_structure": "a calculated one from the Alexandria database"}, "values": {"energy_to_exchange_two_nearby_atoms_eV": 2.39}, "ground_state": {"method": "r²SCAN", "program": "dft", "energy_above_hull_meV_per_atom": 19, "magnetic_order": "none"}, "notes_on_the_results": {"notes": ["The pair is Sr–Zr (3.59 Å), whose exchange takes 2.39 eV.", "The mean distance to the atoms that were nearest to each site goes from 2.56 to 2.19 Å with Zr on Sr's site (6 O, which end at 2.03 to 2.32 Å) and from 2.14 to 2.49 Å with Sr on Zr's site (6 O). The distances that shorten by 0.4 Å or more, to under 3.6 Å, are 2 O–Zr from 2.57 to 2.03 Å, 4 O–O from 3.61 to 3.03 Å, 4 O–O from 3.61 to 3.19 Å and 2 O–O from 4.15 to 3.26 Å. In all, 2 O move by 0.7 Å.", "The crystal's gap in r²SCAN is 4.33 eV, and the swap leaves 2.0 electrons in it, about 0.5 eV above the valence band. Further filled levels lie up to about 0.2 eV above the valence band.", "A learned potential (PET-OMat) gave DFT its first guess, and found no other low minimum by pushing the atoms around this pair, leaving aside any in which it goes back."]}, "run_times": {"this_property": ["The learned potential PET-OMat, relaxations of a supercell with an antisite pair (60 atoms, 1 defect position): 20 s on 16 vCPUs (AMD EPYC).", "r²SCAN relaxation in a fixed cell, 2 runs (60 atoms, 2×2×2 k-mesh, 5 steps): 17 to 27 s each on 16 vCPUs (Intel Xeon).", "r²SCAN single point, 3 runs (60 atoms): from 17 s (2×2×2 k-mesh, spin-polarised) to 47 s (3×3×3 k-mesh) on 16 vCPUs, summing to 1.8 min.", "r²SCAN single point, 2 runs (15 atoms): 5 s (32 k-points) and 6 s (108 k-points) on 4 vCPUs (Intel Xeon 6975P-C).", "Together these used 46 vCPU-minutes.", "Its runs, timed or not, include those on the perfect crystal."]}}